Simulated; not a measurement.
{"formula": "CeSe4Br6", "space_group": "P-1", "property": "refractive index and optical absorption", "method": {"name": "r²SCAN+rVV10 by independent particles, moved to HSE06's gap, without excitons, local fields, phonons or spin–orbit coupling", "program": "dft", "known_error": "In our tests on three crystals of molecules or rare-gas atoms the refractive index was 6 to 9% too high, partly because their relaxed cells are denser than the measured ones."}, "notes": ["Local fields, which are strong in a molecule or a molecular ion, would lower the index most along its bonds, and can halve the birefringence. r²SCAN+rVV10 misplaces the f levels of Ce, so the transitions from or to them are unreliable.", "The onsets rest on HSE06's gap, which is too narrow in such crystals, and leave out excitons, which lower a real edge and so take back much of that error, or reverse it. In our two tests, that gap lay 0.3 and 0.4 eV above the measured edge of absorption.", "Coordinates of k are in the reciprocal axes of the conventional cell.", "The remaining notes are on the crystal's structure and ground state.", "r²SCAN leaves the 4f electron of trivalent Ce at the Fermi level, which can make an insulator a metal. A partly filled 4f shell has several states in r²SCAN, and a calculation can end in one that is up to 0.1 eV per atom above the lowest."], "caution": "The crystal's structure or ground state is in some doubt; see the notes after the results.", "structure": {"cell": {"a": 6.767, "b": 7.007, "c": 7.704, "alpha": 93, "beta": 99.53, "gamma": 100.06}, "sites": [["Ce", "1a", 0, 0, 0], ["Se", "2i", 0.3025, 0.5413, 0.3613], ["Se", "2i", 0.37, 0.2879, 0.5295], ["Br", "2i", 0.0757, 0.8226, 0.6854], ["Br", "2i", 0.1941, 0.3538, 0.9209], ["Br", "2i", 0.3676, 0.934, 0.1899]], "relaxed_in": "r²SCAN+rVV10", "starting_structure": "a calculated one from the Alexandria database"}, "values": {"refractive_index_at_long_wavelengths": 2.67, "electronic_permittivity": 7.15, "refractive_index_at_589_nm": 2.85, "refractive_index_at_589_nm_by_polarisation": {"at 52° from b": 2.14, "at 45° from c": 3.28, "at 39° from b": 3.16}, "birefringence_at_long_wavelengths": 0.644, "birefringence_at_589_nm": 1.139, "abbe_number": null, "onset_of_direct_absorption_at_1_per_μm_eV": 1.55, "onset_above_band_gap_eV": 0.09, "onset_of_direct_absorption_at_10_per_μm_eV": 1.67, "direct_absorption_at_589_nm_per_μm": 29, "efficiency_of_an_ideal_solar_cell_0.5_μm_thick_by_direct_absorption_percent": 29.1}, "ground_state": {"method": "r²SCAN+rVV10", "program": "dft", "energy_above_hull_meV_per_atom": 14, "magnetic_order": "none"}, "notes_on_the_results": {"notes": ["Every transition is moved up by 0.45 eV, which makes the least direct gap 1.54 eV, as in HSE06. The band gap in HSE06 is 1.47 eV, and without phonons nothing is absorbed between the two.", "The transition across r²SCAN+rVV10's least direct gap, at the zone-boundary point k = (0.5, −0.5, 0), is weak: its Kane energy 2|p|²/m is 0.32 eV, as a mean over polarisations. The first transition at that point whose mean Kane energy is 1 eV or more lies 2.68 eV higher.", "Some polarisation reaches 1 per μm at 1.54 eV, and at 1.75 eV all of them do, a spread of 0.20 eV. The first polarisation lies at 34° from c and the last at 43° from b, 89° apart.", "Up to 9 eV, the mean ε₂, smoothed by 0.1 eV, has peaks of 7.0 at 2.1 eV, 10 at 3.8 eV, 4.3 at 6.0 eV and 5.0 at 8.1 eV.", "Light of 589 nm lies above the direct gap, so the index there is the real part of a complex one, which we haven't tested and which can change fast with the wavelength. The mean index doesn't rise from 656 nm to 486, where it is 3.12 and 2.31, so it has no Abbe number.", "Sunlight (AM1.5G) offers 30.1 mA/cm² above the band gap of 1.47 eV, of which a film 500 nm thick on a mirror, with no reflection at its front, absorbs 27.0 by direct transitions. With only the radiative loss of a perfect absorber with that gap, a film's efficiency would be 29.1%.", "The remaining notes are on the crystal's structure and ground state.", "In our tests on crystals of molecules, so narrow a gap in r²SCAN+rVV10 was typically 25 to 40% narrower than HSE06's, which may itself be too narrow.", "Its Ce comes out tetravalent, with no moment, which is doubtful in a compound without N, O, F or Cl: in our tests Ce was trivalent in all 30 such compounds that had a gap and a measured structure, though most of their formulas ask for that. So the real crystal, if it exists, may have moments on Ce, and then a narrower gap or none, whatever the method's usual error."]}, "run_times": {"this_property": ["HSE06 single point with band energies (11 atoms, 48 k-points, bands at 5 k-points): 3.7 min on 32 vCPUs (Intel Xeon).", "r²SCAN+rVV10 single point with independent-particle optics (11 atoms, 48 k-points, 133 bands, k·p interpolation between the k-points): 2.0 min on 4 vCPUs (Intel Xeon).", "r²SCAN+rVV10 single point with independent-particle optics (11 atoms, 48 k-points, 1 k-point for the optics, 31 empty bands): 1.8 min on 4 vCPUs (Intel Xeon).", "Together these used 2.2 vCPU-hours."]}}